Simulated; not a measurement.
{"formula": "Ti2FePtSb2", "space_group": "I-42d", "property": "point defect", "of": {"defect": "C on Sb's site"}, "method": {"name": "DD-RSH-CAM supercell at one k-point, with the atoms held where r²SCAN left them after a search in PBEsol, and corrected for its size", "program": "VASP 6.6.1, with our DFT code for the band gap and the permittivities, and pydefect 0.10.1 for the correction", "known_error": "Four deep acceptors' levels were 0.4 to 1.2 eV deeper than measured."}, "notes": ["Charges from +3 to −1 were calculated, in a supercell of 60 atoms whose images lie 11.3 Å apart. There, at one mean-value k-point, away from Γ, VASP relaxed 14 defect structures with PBEsol, and then, with r²SCAN, the best at each charge that the defect held. A relaxation stops, often at its first step in the second functional, once it is predicted to gain under 4 meV more in the first or 8 meV in the second, and that gain is counted. One that runs out of steps may have up to 50 meV left. The size correction (after Kumagai and Oba) uses a static permittivity of 32 to 34 by axis.", "Each charge's spin was chosen at a k-point that splits degenerate levels, and in PBEsol unless another came close there, so a higher one may be the true one. Only the nearest neighbours are listed, so longer bonds may be left out."], "caution": "Some of these results are doubtful; see the notes after them.", "structure": {"cell": {"a": 6.056, "c": 11.966}, "sites": [["Ti", "8d", 0.2374, 0.25, 0.125], ["Fe", "4a", 0, 0, 0], ["Pt", "4b", 0, 0, 0.5], ["Sb", "8d", 0.769, 0.25, 0.125]], "relaxed_in": "r²SCAN", "starting_structure": "a calculated one from the Open Quantum Materials Database"}, "values": {"host_band_gap_eV": 1.36, "stable_charges": null, "transition_levels": [{"charges": "+2/+1", "above_valence_band_eV": null, "below_conduction_band_eV": null}, {"charges": "+1/0", "above_valence_band_eV": null, "below_conduction_band_eV": null}]}, "ground_state": {"method": "r²SCAN", "program": "our DFT code", "energy_above_hull_meV_per_atom": 0, "magnetic_order": "none"}, "notes_on_the_results": {"notes": ["VASP then ran DD-RSH-CAM on four of the defect's structures and on the perfect cell, with the atoms held. Those are the states that were stable in r²SCAN or might become so, and the hybrid hasn't tested any other charge. The valence-band top is the perfect cell's highest level, moved by r²SCAN's step from its k-point to the true top, and the gap of 1.4 eV is DD-RSH-CAM's by our DFT code. These values leave out spin–orbit coupling, which narrows the ground state's gap by 0.05 eV. DD-RSH-CAM's share of exact exchange falls from 100% at short range to 5% at long range, which is the inverse of the crystal's electronic permittivity, and is half way between at 0.3 Å. Where a band edge is made of d levels whose shell isn't full, DD-RSH-CAM's gap can be far too wide: by 1 to 3 eV in the monoxides from MnO to NiO (Liu et al., 2020, J. Phys.: Condens. Matter 32, 015502). In our tests it is 0.7 eV too wide in TiO₂, whose shell is empty, and in LiCoO₂, whose cobalt has no moment, it is 6.5 eV where HSE06 gives 4.2.", "As the Fermi level rises through the gap, the defect's charge seems to go from +2 to +1, then 0. (+2/+1) isn't settled, and came out 0.21 eV above the valence-band top and 1.16 eV below the conduction-band bottom. (+1/0) isn't settled: at a charge of 0, a further electron may well be held like the one before it, but this method can't show by how much. It isn't known whether the defect can turn negative.", "Counting from the valence-band top, the study from r²SCAN's energies, in HSE06's gap of 1.6 eV, has (+2/+1) at 0.47 eV; (+1/−1) unsettled at 0.70 eV. That puts (+2/+1) 1.13 eV below HSE06's conduction-band bottom.", "At a charge of +1, with two unpaired electrons, it has 2 Fe at 1.86 Å and 5 Ti at 2.18 to 3.15 Å, where Sb had 2 Fe at 2.55 Å, 2 Pt at 2.68 Å and 5 Ti at 2.84 to 3.03 Å (of which 2 Pt are now 3.22 Å away), and lies 0.7 Å off the site. At a charge of +2, with one unpaired electron, it has 2 Fe at 1.84 Å and 5 Ti at 2.17 to 3.17 Å, where Sb had 2 Fe at 2.55 Å, 2 Pt at 2.68 Å and 5 Ti at 2.84 to 3.03 Å (of which 2 Pt are now 3.21 Å away), and lies 0.7 Å off the site.", "At a charge of +2, DD-RSH-CAM leaves a force of 1.7 eV/Å, net of any in the perfect cell, on an atom, so that state might gain up to some tenths of an eV by relaxing.", "At a charge of +2 and +1 the host's own atoms have taken moments in the hybrid, which the runs without spin lack. That can make it far too stable, so these levels and energies can't be trusted. This method has missed carriers that trap themselves on low-spin Co in its oxides, so it may miss one on Fe and Pt here, and a level near a band edge may in truth be deeper. That near the valence-band top, and at so high a charge, (+2/+1) may not lie in the gap at all, given the error of the correction for the cell's size.", "The remaining notes are on the crystal's structure and ground state.", "Without spin–orbit coupling, a narrow gap in r²SCAN of a compound of Sb, Te, Hg or Tl can be too wide as well as too narrow."]}, "run_times": {"this_property": ["Our DFT code, r²SCAN DFPT permittivity and Born charges with their ground state (12 atoms, 5×5×5 k-mesh, further k-points of its own for the field's response): 31 s on 16 vCPUs (AMD EPYC).", "Our DFT code, RPA@r²SCAN dielectric matrix at one q-point with its ground state (12 atoms, 4 k-points, 915 empty bands, 150 eV screening cutoff): 17 s on 16 vCPUs (AMD EPYC).", "Our DFT code, DD-RSH-CAM single point (12 atoms, 75 k-points): 82 s on 16 vCPUs (AMD EPYC).", "Our DFT code, DD-RSH-CAM's screened stand-in single point with band energies (12 atoms, 75 k-points, bands at 4 k-points): 2.0 min on 16 vCPUs (AMD EPYC).", "Our DFT code, r²SCAN single point (12 atoms, 75 k-points): 9 s on 4 vCPUs (AMD EPYC).", "Our DFT code, HSE06 single point with band energies (12 atoms, 75 k-points, bands at 4 k-points): 1.8 min on 16 vCPUs (AMD EPYC).", "Our DFT code, r²SCAN single point with band energies (12 atoms, 5×5×5 k-mesh, bands at 4 k-points): 9 s on 4 vCPUs (AMD EPYC).", "Our DFT code, r²SCAN DFPT Γ-point phonons, permittivity and Born charges with their ground state (12 atoms, 5×5×5 k-mesh, further k-points of its own for the field's response): 55 s on 16 vCPUs (AMD EPYC).", "pydefect, finite-size charge corrections, 20 runs: 2 s each on 4 vCPUs (AMD EPYC), summing to 40 s.", "Its runs, timed or not, include those on the perfect crystal, and the semilocal search for the defect's structures."]}}